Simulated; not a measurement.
{"formula": "MnRuRhSn", "space_group": "F-43m", "property": "Mössbauer parameters", "of": {"nucleus": "99Ru"}, "method": {"name": "r²SCAN", "program": "dft", "known_error": "In our tests its isomer shifts missed 11 measured ones by 0.06 mm/s on average, of a range of 1.9."}, "notes": ["The parameters are for atoms at rest. Velocities are for the γ ray of 89.4 keV. The coupling is eQVzz, for the excited level's tabulated quadrupole moment Q of +231 mb (Stone, IAEA, INDC(NDS)-0833, 2021).", "The hyperfine field rests on the calculated magnetic order, leaves out its orbital and dipolar parts, which can be as large, and isn't given as a value. In our tests on two oxides, with parallel spins, it was 0.9 and 2.9 times the measured one.", "The isomer shift is against Ru metal, from the density at the nucleus by a straight line that is fitted to the measured shifts of 11 sites. Four of those are complex ions, which we calculated in salts of our own choice. We haven't compared this nucleus's calculated couplings with measured ones.", "Spin–orbit coupling is left out, which can move the gradients at and beside Sn. In our tests it moved some heavy elements' by next to nothing, and Bi's in Bi₂Se₃ by over half.", "The gradients are those of the magnetic state, whose order, uneven filling of the orbitals or slight distortion can give a site a gradient or an asymmetry that the structure's symmetry forbids.", "The remaining notes are on the crystal's structure and ground state.", "r²SCAN can give a metal moments that are too large, or that the real one lacks, and can choose the wrong order."], "caution": "The crystal's structure or ground state is in some doubt; see the notes after the results.", "values": {"sites": {"Ru": {"isomer_shift_mm_per_s": -0.63, "quadrupole_coupling_mm_per_s": 0.06, "Vzz_1e21_V_per_m2": 0.78, "asymmetry": 0, "Vzz_axis": "along ⟨111⟩ (along its bonds to Mn and Sn)", "contact_hyperfine_field_T": null}}}, "structure": {"cell": {"a": 6.235}, "sites": [["Mn", "4a", 0, 0, 0], ["Ru", "4c", 0.25, 0.25, 0.25], ["Rh", "4d", 0.75, 0.75, 0.75], ["Sn", "4b", 0.5, 0.5, 0.5]], "relaxed_in": "r²SCAN", "starting_structure": "a calculated one from the Alexandria database"}, "ground_state": {"method": "r²SCAN", "program": "dft", "energy_above_hull_meV_per_atom": 11, "magnetic_order": "antiferromagnetic"}, "notes_on_the_results": {"notes": ["At Ru the calculation gives a contact hyperfine field of size 5.8 T.", "By Löwdin's projections, Ru's d orbitals hold 7.69 electrons, and dxy + dx²−y² − (dxz + dyz)/2 − dz² is +0.03, with z along the axis of Vzz. These counts move charge from anions to cations, so they compare only between sites with like neighbours, and to about 0.03 electron. A positive imbalance makes Vzz more positive, but uneven p orbitals, which aren't counted, often outweigh it.", "The structure's symmetry would allow no gradient at Ru, but the magnetic order, or a distortion too slight to be shown, breaks that symmetry.", "The remaining notes are on the crystal's structure and ground state.", "In its magnetic order, a distortion shifts atoms by up to 0.01 Å, which is averaged out in the structure that is given."]}, "run_times": {"this_property": ["r²SCAN single point with electric field gradients, 2 runs (8 atoms, spin-polarised): 40 s (1,728 k-points) and 65 s (4,000 k-points) on 16 vCPUs (AMD EPYC).", "r²SCAN single point (8 atoms, 2,048 k-points, spin-polarised): 44 s on 16 vCPUs (AMD EPYC).", "Together these used 40 vCPU-minutes."]}}